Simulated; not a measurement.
{"formula": "Ni2HfGa", "space_group": "Fm-3m", "property": "electron–phonon coupling and superconductivity", "method": {"name": "Harmonic phonons and their coupling to the electrons by linear response in r²SCAN, without spin–orbit coupling, and then the isotropic Eliashberg equations, with an assumed μ* of 0.13, the conventional value (arXiv:cond-mat/9604124), which we take at the phonons' root mean square energy", "program": "dft", "known_error": "In our tests on 39 superconductors it gave 0.3 to 5.5 times the measured transition temperature, and typically 1.3 times, on 20 its λ was typically 1.5 times the value inferred from experiment, and a few metals that hardly superconduct, or don't, got transitions of up to 12 K."}, "notes": ["The mesh of phonons stands for a supercell 13 Å wide. The electrons' smearing of 0.4 eV, with which the phonons were calculated, can hide a weak charge-density wave. For the sums over the Fermi surface, the phonons and their coupling were interpolated onto a much denser mesh.", "In our test, V and two compounds of Ni got three to five times their measured transitions, and other crystals that are rich in V, Cr or Ni may too.", "Our own script gets the gap at 0 K, which is Δ and not 2Δ, from the isotropic transition by Mitrović's fit, the coherence length from that gap, and the penetration depth from λ and the plasma energy, as means over directions for a crystal without defects.", "The remaining notes are on the crystal's structure and ground state.", "A real form can lie above another if it is made at high pressure or temperature. DFT can also misrank two forms, as r²SCAN puts rutile above anatase, and hcp Co above bcc."], "values": {"electron_phonon_coupling_lambda": 0.91, "lambda_by_the_element_that_moves": {"Ni": 0.47, "Hf": 0.33, "Ga": 0.1}, "three_lowest_branches_share_of_lambda_percent": 71, "most_strongly_coupled_share_of_the_zone_that_gives_half_of_lambda_percent": 35, "superconducting_temperature_K": 4.8, "superconducting_temperature_at_other_mu_star_K": {"0.10": 5.9, "0.16": 3.8}, "superconducting_temperature_anisotropic_K": 5.1, "superconducting_temperature_by_mcmillans_formula_K": 5.1, "superconducting_temperature_by_allen_and_dynes_formula_K": 5.4, "superconducting_gap_meV": 0.77, "gap_spread_percent": 46, "london_penetration_depth_nm": 62, "coherence_length_nm": 55, "sommerfeld_coefficient_with_phonon_enhancement_mJ_per_K2_per_mol_of_formula_units": 12, "states_of_both_spins_at_fermi_level_per_eV_per_atom": 0.68, "plasma_energy_eV": 4.4, "root_mean_square_fermi_speed_1e6_m_per_s": 0.39, "coupling_weighted_logarithmic_mean_phonon_energy_meV": 8.7, "coupling_weighted_root_mean_square_phonon_energy_meV": 12, "lambda_times_mean_square_phonon_energy_meV2": 130, "phonon_energy_below_which_half_of_lambda_lies_meV": 7.8, "highest_phonon_energy_meV": 26}, "structure": {"cell": {"a": 6.024}, "sites": [["Ni", "8c", 0.25, 0.25, 0.25], ["Hf", "4a", 0, 0, 0], ["Ga", "4b", 0.5, 0.5, 0.5]], "relaxed_in": "r²SCAN", "starting_structure": "a measured one from the Crystallography Open Database"}, "ground_state": {"method": "r²SCAN", "program": "dft", "energy_above_hull_meV_per_atom": 56, "magnetic_order": "none"}, "notes_on_the_results": {"notes": ["The anisotropic transition temperature is from equations that let the gap vary over the Fermi surface, and follow the density of states away from the Fermi level. At a quarter of that temperature, the middle 90% of the states at the Fermi level have gaps of 0.54 to 0.91 meV, a spread of 46% of their mean.", "With an eighth of the points on the mesh for the Fermi surface, λ comes out within 1%, and the transition within 0.1 K. The full mesh's density of states is within 3% of the converged one. The phonons' own mesh wasn't refined. The phonons were calculated directly at none of the wavevectors that would double the primitive cell, so an instability there could be missed.", "The remaining notes are on the crystal's structure and ground state.", "The crystal lies 56 meV per atom above another structure of this formula, one from Alexandria in space group P6_3/mmc."]}, "run_times": {"this_property": ["r²SCAN single point (4 atoms, 6×6×6 k-mesh): 4 s on 4 vCPUs (AMD EPYC).", "r²SCAN relaxation, 2 runs (4 atoms, 2 steps): 7 s (9×9×9 k-mesh) and 11 s (16×16×16 k-mesh) on 4 vCPUs (AMD EPYC).", "r²SCAN DFPT electron–phonon coupling with its ground state, Boltzmann resistivity and Eliashberg equations (4 atoms, 9×9×9 k-mesh, 3×3×3 q-mesh, 24×24×24 fine k- and q-mesh): 7.0 min on 16 vCPUs (AMD EPYC).", "Together these used 1.9 vCPU-hours."]}}